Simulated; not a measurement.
{"formula": "Sr2Bi2O7", "space_group": "Imma", "property": "electric field gradients and quadrupole couplings", "method": {"name": "r²SCAN", "program": "dft", "known_error": "In our tests on 74 crystals, 83 quadrupole couplings of various elements lay typically 10% from the measured ones, and within 25% four times in five, though small ones can be far off."}, "notes": ["The gradients are for atoms at rest. Vzz is the tensor's principal value of largest size. A coupling is the size of eQVzz/h, for the isotope's tabulated quadrupole moment Q (Stone, IAEA, INDC(NDS)-0833, 2021, and for Bi arXiv:2503.19488). A site's number counts its element's sites in the structure's order. The gradients are calculated with harder PAW data than usual, which can change the gradients at elements other than Bi by about a tenth.", "Spin–orbit coupling is left out, which can move the gradients at and beside Bi. In our tests it moved some heavy elements' by next to nothing, and Bi's in Bi₂Se₃ by over half."], "caution": "Some of these results are doubtful; see the notes after them.", "values": {"sites": {"Sr1": {"Vzz_1e21_V_per_m2": 9.56, "asymmetry": 0.84, "isotope": "87Sr", "quadrupole_coupling_size_MHz": 70.5, "highest_NQR_line_MHz": 11.1}, "Sr2": {"Vzz_1e21_V_per_m2": 9.04, "asymmetry": 0.31, "isotope": "87Sr", "quadrupole_coupling_size_MHz": 66.7, "highest_NQR_line_MHz": 11.0}, "Bi1": {"Vzz_1e21_V_per_m2": -36.4, "asymmetry": 0.41, "Vzz_axis": "towards a neighbouring O", "isotope": "209Bi", "quadrupole_coupling_size_MHz": 371, "highest_NQR_line_MHz": 61.0}, "Bi2": {"Vzz_1e21_V_per_m2": 12.0, "asymmetry": 0.62, "Vzz_axis": "along a", "isotope": "209Bi", "quadrupole_coupling_size_MHz": 123, "highest_NQR_line_MHz": 19.8}, "O1": {"Vzz_1e21_V_per_m2": 10.4, "asymmetry": 0.62, "isotope": "17O", "quadrupole_coupling_size_MHz": 6.44, "highest_NQR_line_MHz": 1.82}, "O2": {"Vzz_1e21_V_per_m2": 13.7, "asymmetry": 0.04, "isotope": "17O", "quadrupole_coupling_size_MHz": 8.46, "highest_NQR_line_MHz": 2.54}, "O3": {"Vzz_1e21_V_per_m2": 10.6, "asymmetry": 0.84, "isotope": "17O", "quadrupole_coupling_size_MHz": 6.56, "highest_NQR_line_MHz": 1.78}}}, "structure": {"cell": {"a": 7.813, "b": 10.811, "c": 7.893}, "sites": [["Sr", "4a", 0, 0, 0], ["Sr", "4c", 0.25, 0.25, 0.25], ["Bi", "4b", 0, 0, 0.5], ["Bi", "4d", 0.25, 0.25, 0.75], ["O", "4e", 0, 0.25, 0.8527], ["O", "8h", 0, 0.0948, 0.2746], ["O", "16j", 0.2114, 0.1186, 0.5599]], "relaxed_in": "r²SCAN", "starting_structure": "a guess, made by putting other elements into another crystal's structure, and relaxing or resizing it with learned potentials"}, "ground_state": {"method": "r²SCAN", "program": "dft", "energy_above_hull_meV_per_atom": 0, "magnetic_order": "none"}, "notes_on_the_results": {"notes": ["By Löwdin's projections, Bi1's p orbital along the axis of Vzz holds 0.56 electrons, and the two across it 0.55 each on average; Bi2's p orbital along the axis of Vzz holds 0.56 electrons, and the two across it 0.56 each on average. These counts move charge from anions to cations, so they compare only between sites with like neighbours, and to about 0.03 electron. So small an imbalance says little about the gradient.", "Where the asymmetry is near 1, Vzz's sign and axis say little.", "The remaining notes are on the crystal's structure and ground state.", "At its size, the gap in r²SCAN is typically 20 to 40% too narrow, by our tests, and can be under half the real one."]}, "run_times": {"this_property": ["r²SCAN single point with electric field gradients (22 atoms, 5×5×5 k-mesh, 800 eV cutoff): 44 s on 4 vCPUs (Intel Xeon).", "r²SCAN single point (22 atoms, 5×5×5 k-mesh): 27 s on 4 vCPUs (Intel Xeon).", "Together these used 4.7 vCPU-minutes."]}}